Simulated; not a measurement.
{"formula": "BaMoO4", "space_group": "I4_1/a", "property": "the elastic constants, and the bulk, shear and Young's moduli, in a hybrid", "method": {"name": "small strains in a hybrid, starting from the crystal as relaxed in r²SCAN0", "program": "dft", "run_in": "r²SCAN0", "as_run": ["The DFT code strained the relaxed crystal in r²SCAN0. Its stresses are corrected for a coarse k-mesh by runs of r²SCAN."], "in_general": "The crystal is strained slightly along each independent direction, in the hybrid that relaxed it and its own magnetic order. Each cell's atoms are relaxed on a coarse k-mesh, and r²SCAN's change of stress on a fine one corrects for that, except in a magnetic or correlated insulator, or where a strain nearly closes r²SCAN's gap. The moduli are Hill's means at 0 K. The DFT code relaxes the crystal and each strained cell's atoms, and gives the stresses. Our own scripts combine them and fit the constants."}, "notes": ["The DFT code strained the relaxed crystal in r²SCAN0. Its stresses are corrected for a coarse k-mesh by runs of r²SCAN."], "structure": {"origin_choice": 2, "cell": {"a": 5.595, "c": 12.685}, "sites": [["Ba", "4a", 0, 0.25, 0.125], ["Mo", "4b", 0, 0.25, 0.625], ["O", "16f", 0.1195, 0.019, 0.7021]], "relaxed_in": "r²SCAN0", "starting_structure": "a measured one from the Crystallography Open Database"}, "values": {"bulk_modulus_in_GPa": 66, "shear_modulus_in_GPa": 27, "Young's_modulus_in_GPa": 72}, "notes_on_the_results": {"notes": ["Elastic constants in GPa (atoms relaxed under strains of about 1%, x along a and y in the plane of a and b): C₁₁ = 102, C₁₂ = 58.1, C₁₃ = 46.1, C₃₃ = 89.5, C₄₄ = 30.2, C₆₆ = 35.9, C₁₆ = −12.0.", "A polycrystal, by Hill's mean: bulk modulus 65.6 GPa, shear modulus 27.2 GPa, Young's modulus 71.8 GPa, Poisson's ratio 0.32.", "Held at the hybrid's lattice and not its own, and with its atoms relaxed, r²SCAN gives a bulk modulus of 67.6 GPa and a shear modulus of 26.4 GPa."]}, "run_times": {"this_calculation": ["r²SCAN relaxation in a fixed cell for the elastic constants, 5 runs (12 atoms, 128 k-points): from 16 s (6 steps) to 60 s (7 steps) on 16 vCPUs (AMD EPYC), summing to 2.8 min.", "r²SCAN0 relaxation in a fixed cell for the elastic constants, 4 runs (12 atoms, 16 k-points): from 58 s (3 steps) to 3.3 min (4 steps) on 16 vCPUs (AMD EPYC), summing to 7.2 min.", "r²SCAN single point for the elastic constants, 8 runs (12 atoms): from 3 s (16 k-points) to 12 s (128 k-points) on 4 vCPUs (AMD EPYC), summing to 60 s.", "Together these used 2.7 vCPU-hours."]}}